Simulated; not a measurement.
{"subject": "A step of wet etching: the B–N bond of B(OH)₂–NHSiH₃, attacked in water by HF, with 3 further water molecules", "context": "The cluster is a free molecule that stands for one site of SiBN, with no lattice to hold it. The etchant is met in dilute HF. Clusters and etchants are crossed systematically, so this needn't be a workable etch, and one step's rate isn't a film's etch rate.", "cluster_smiles": "O[B:1](O)[NH:2][SiH3]", "etchant_smiles": "[FH:3]", "numbered_atoms": "1 is the centre, 2 leaves it, and 3 or an atom like it attacks. Protons on N, O, S and halogens are free to move, so the names are of the starting forms.", "total_charge": 0, "method": {"search": "A learned potential (OrbMol-v2), with a correction for the solvent that we fitted to DFT, searched at random for the complexes, intermediates and saddles, with protons passing directly or by way of the other molecules. It kept only paths on which the named etchant breaks the named bond, though a water may bind the centre too, and which leave the cluster's other bonds whole. So an attack by another of the molecules, on another bond or on a capping group may be faster. Most of that search ran on a quicker network that we taught to copy the potential, which then refined the lowest. All structures are closed shells, so no path by way of radicals, or of the solid's own electrons and holes, was searched.", "structures_and_vibrations": "B3LYP-D4 in PySCF, in a C-PCM continuum of water with SMD's radii (but at least 2 Å for metals), then converged the lowest candidates, followed each saddle downhill to both its ends by relaxations in short steps, and gave the vibrations, by differences of its forces. Its basis is def2-SVP on H to F, and def2-TZVP on heavier atoms without the main groups' f functions, with diffuse functions on N, chalcogens and halogens. Every structure, vibration and energy here is from DFT or beyond. ", "energies": "Final energies are single points by PySCF, in the def2-TZVPD basis with density fitting, in SMD's continuum of water at 25 °C, with SMD18's radii for Br and I and at least 2 Å for each metal. Elements past Kr have def2's scalar-relativistic core potentials, and there is no other relativity, no spin–orbit coupling and no counterpoise correction. The second continuum is C-PCM, with 1.2 times the van der Waals radii (1.32 Å for H, and at least 2.4 Å for metals) and no surface tensions. The values in a vacuum are on the same structures. There most ions with two or more negative charges don't bind their last electrons, which only the basis holds in. CCSD(T) is a composite estimate of its basis limit in a vacuum, with ωB97M-V's solvation energy added: Hartree–Fock in quadruple zeta, MP2's correlation extrapolated from triple and quadruple zeta (both by PySCF), and Psi4's DLPNO-CCSD(T) less its local MP2 in triple zeta, with its normal cut-offs, but for a tight one on pairs and looser ones on triples. The bases are jun-cc-pV(n+d)Z for H, B to F and Al to Cl, cc-pwCVnZ for the d block, and aug-cc-pwCVnZ less its highest diffuse shell for the heavier p block, with core potentials from Cu on. The d block's outer cores and the heavier p block's d shells are correlated, and other cores are frozen. On 14 small reactions of ours, the local approximation was 0.014 eV (0.6% of their mean size) from canonical CCSD(T) on average, and at most 0.04 eV (3%), and bound every complex a little too weakly.", "charges_and_bond_orders": "Charges, Wiberg's bond orders (both in intrinsic atomic orbitals) and frontier levels are ωB97M-V's in SMD. Atoms are numbered by their lines in that point's own structure, and angles are in degrees.", "free_energies": "A free energy adds to each method's energy the zero-point and thermal terms of a rigid rotor and harmonic oscillator, with Grimme's free-rotor entropy for soft modes, at 1 mol/L. Each state is the lowest arrangement that was found for it, with no symmetry number or entropy of conformers, so values are for one bond. Changes of conformer and of hydrogen bonds, the moves of protons away from an intermediate's centre or within the reactants' and products' complexes, and a metal's uptake of water are all taken to be fast.", "barriers_and_rates": "The barrier is the largest rise in free energy along the path, from the separate reactants, their complex, or any intermediate that is reached before that rise's top. B3LYP-D4, with estimated thermal terms, judges which minima off the path are so reached. But where such a minimum seemed deep enough to raise the barrier, and its way in lay within about 30 kJ/mol of that top, ωB97M-V at 25 °C settles it for all methods. Every method's barrier is along the path that is lowest by ωB97M-V, which needn't be its own lowest. Rates are Eyring's, with no tunnelling or recrossing. The continuum is that of pure water at 25 °C at every temperature, which is a rough stand-in for a hot or concentrated bath, and its own entropy is counted in the energy. Bringing molecules together costs a gas's entropy here, so a barrier from the separate reactants probably grows too fast with temperature, by roughly 15 kJ/mol in 100 K, and these rates give no reliable activation energy."}, "known_errors": "These calculations missed their check against measurements, in every method. On 31 measured rates of molecules in water, ωB97M-V's barriers are 13 kJ/mol (17%) off on average, which is over a hundredfold in rate. It orders 49 of 53 clearly different pairs of molecules' rates rightly, but its differences are about as far off as the measured ones are large. Against 19 etch rates of Si, Ge and their compounds, each taken as one site's barrier, it's 27 kJ/mol (30%) off, and orders only 16 of 21 clear pairs rightly, so it doesn't predict selectivities. Its 22 activation energies are 30 kJ/mol (51%) too low on average. No molecule tested an oxidation, fluoride's attack on Si, or any bond of Si or Ge but Si–O, and nothing tested HfO₂, ZrO₂, a low-k film or any III–V compound but AlN. In our own tests, three new searches in place of the one, with an earlier and less thorough way of following them up, moved 102 barriers by 4 kJ/mol (6%) on average, 13 of them by over 10, and by at most 26. Converging and vibrating the structures again in a triple-zeta basis on every atom moved 21 smaller cases' barriers by 1.2 kJ/mol (1.4%) on average, and by at most 4. The forces leave out the grid's response. Adding it, on a finer grid, moved 34 structures' free energies by 0.3 kJ/mol on average (0.4% of a typical barrier), and by at most 3.", "separate_reactants": {"about": "The zero of every level is the cluster alone at 1 mol/L, and the etchant together with its waters at 1 mol/L, each in the continuum.", "cluster": {"centre": "B2", "centre's_charge": 0.92, "centre's_neighbours": [{"atoms": "B2–N4", "group": "NH(Si), which leaves", "length_ang": 1.428, "bond_order": 1.04, "charge": -1.04, "hydrogen_bonds_accepted": 0}, {"atoms": "B2–O1", "group": "OH", "length_ang": 1.381, "bond_order": 0.98, "charge": -0.75, "hydrogen_bonds_accepted": 0, "angle_from_the_leaving_atom": 118}, {"atoms": "B2–O3", "group": "OH", "length_ang": 1.379, "bond_order": 0.99, "charge": -0.75, "hydrogen_bonds_accepted": 0, "angle_from_the_leaving_atom": 124}], "highest_filled_eV": -9.938, "lowest_empty_eV": 0.649}, "etchant_with_its_waters": {"molecules": "HF + 3 H₂O", "highest_filled_eV": -11.694}}, "mechanism": "associative: the centre takes a new group, and the bond breaks afterwards", "lowest_path_found": [{"point": "the reactants' complex", "molecules": "BSiH₆NO₂ + HF + 3 H₂O", "free_energy_at_25_C_kJ_per_mol": {"ωB97M-V": 20.8, "PBE0-D3(BJ)": 17.3, "r²SCAN-D4": 14.4, "LC-ωPBE-D3(BJ)": 22.6, "CCSD(T)": 24.0, "ωB97M-V in C-PCM": 24.2}, "energy_without_thermal_terms_by_ωB97M-V_kJ_per_mol": -26.8, "centre": "B2", "centre's_charge": 0.88, "centre's_neighbours": [{"atoms": "B2–N4", "group": "NH(Si), which leaves", "length_ang": 1.432, "bond_order": 1.04, "charge": -1.02, "hydrogen_bonds_accepted": 0}, {"atoms": "B2–O1", "group": "OH", "length_ang": 1.389, "bond_order": 0.95, "charge": -0.73, "hydrogen_bonds_accepted": 1, "angle_from_the_leaving_atom": 117}, {"atoms": "B2–O3", "group": "OH", "length_ang": 1.369, "bond_order": 1.04, "charge": -0.76, "hydrogen_bonds_accepted": 0, "angle_from_the_leaving_atom": 120}]}, {"point": "saddle 1", "what": "Between the two ends of its descents, B2–F6 forms and H16 moves from F6 to O7.", "unstable_mode_per_cm": "292i", "that_mode_mostly_changes": ["B2–F6", "F6–H16"], "free_energy_at_25_C_kJ_per_mol": {"ωB97M-V": 72.1, "PBE0-D3(BJ)": 73.7, "r²SCAN-D4": 66.4, "LC-ωPBE-D3(BJ)": 72.7, "CCSD(T)": 82.3, "ωB97M-V in C-PCM": 80.4}, "energy_without_thermal_terms_by_ωB97M-V_kJ_per_mol": 21.8, "centre": "B2", "centre's_charge": 0.86, "centre's_neighbours": [{"atoms": "B2–N4", "group": "NH(Si), which leaves", "length_ang": 1.461, "bond_order": 0.94, "charge": -1.04, "hydrogen_bonds_accepted": 0}, {"atoms": "B2–O1", "group": "OH", "length_ang": 1.427, "bond_order": 0.87, "charge": -0.74, "hydrogen_bonds_accepted": 1, "angle_from_the_leaving_atom": 115}, {"atoms": "B2–O3", "group": "OH", "length_ang": 1.412, "bond_order": 0.92, "charge": -0.77, "hydrogen_bonds_accepted": 0, "angle_from_the_leaving_atom": 115}, {"atoms": "B2–F6", "group": "F", "length_ang": 1.855, "bond_order": 0.32, "charge": -0.59, "hydrogen_bonds_accepted": 1, "angle_from_the_leaving_atom": 105}], "other_changing_bonds": [{"atoms": "F6–H16", "length_ang": 1.308, "bond_order": 0.27}, {"atoms": "O7–H16", "length_ang": 1.083, "bond_order": 0.56}]}, {"point": "intermediate 1", "what": "an adduct", "molecules": "BSiH₆NO₂F⁻ + H₃O⁺ + 2 H₂O", "free_energy_at_25_C_kJ_per_mol": {"ωB97M-V": 54.3, "PBE0-D3(BJ)": 48.9, "r²SCAN-D4": 42.8, "LC-ωPBE-D3(BJ)": 52.0, "CCSD(T)": 61.6, "ωB97M-V in C-PCM": 56.7}, "energy_without_thermal_terms_by_ωB97M-V_kJ_per_mol": -8.0, "centre": "B2", "centre's_charge": 0.9, "centre's_neighbours": [{"atoms": "B2–N4", "group": "NH(Si), which leaves", "length_ang": 1.523, "bond_order": 0.81, "charge": -1.04, "hydrogen_bonds_accepted": 1}, {"atoms": "B2–O1", "group": "OH", "length_ang": 1.469, "bond_order": 0.78, "charge": -0.77, "hydrogen_bonds_accepted": 1, "angle_from_the_leaving_atom": 109}, {"atoms": "B2–O3", "group": "OH", "length_ang": 1.499, "bond_order": 0.72, "charge": -0.73, "hydrogen_bonds_accepted": 1, "angle_from_the_leaving_atom": 109}, {"atoms": "B2–F6", "group": "F", "length_ang": 1.451, "bond_order": 0.69, "charge": -0.53, "hydrogen_bonds_accepted": 0, "angle_from_the_leaving_atom": 112}]}, {"point": "saddle 2", "what": "Between the two ends of its descents, H11 moves from O8 to N4 and H22 moves from O9 to O8.", "unstable_mode_per_cm": "748i", "that_mode_mostly_changes": ["O9–H22", "O8–H22"], "free_energy_at_25_C_kJ_per_mol": {"ωB97M-V": 57.3, "PBE0-D3(BJ)": 48.8, "r²SCAN-D4": 40.6, "LC-ωPBE-D3(BJ)": 52.8, "CCSD(T)": 65.8, "ωB97M-V in C-PCM": 59.4}, "energy_without_thermal_terms_by_ωB97M-V_kJ_per_mol": 2.7, "centre": "B2", "centre's_charge": 0.9, "centre's_neighbours": [{"atoms": "B2–N4", "group": "NH(Si), which leaves", "length_ang": 1.542, "bond_order": 0.77, "charge": -1.01, "hydrogen_bonds_accepted": 1}, {"atoms": "B2–O1", "group": "OH", "length_ang": 1.47, "bond_order": 0.77, "charge": -0.77, "hydrogen_bonds_accepted": 1, "angle_from_the_leaving_atom": 108}, {"atoms": "B2–O3", "group": "OH", "length_ang": 1.478, "bond_order": 0.77, "charge": -0.76, "hydrogen_bonds_accepted": 1, "angle_from_the_leaving_atom": 109}, {"atoms": "B2–F6", "group": "F", "length_ang": 1.453, "bond_order": 0.69, "charge": -0.53, "hydrogen_bonds_accepted": 0, "angle_from_the_leaving_atom": 111}], "other_changing_bonds": [{"atoms": "N4–H11", "length_ang": 1.54, "bond_order": 0.23}, {"atoms": "O8–H11", "length_ang": 1.071, "bond_order": 0.6}, {"atoms": "O8–H22", "length_ang": 1.193, "bond_order": 0.44}, {"atoms": "O9–H22", "length_ang": 1.228, "bond_order": 0.4}]}, {"point": "intermediate 2", "what": "an adduct", "molecules": "BSiH₇NO₂F + 3 H₂O", "free_energy_at_25_C_kJ_per_mol": {"ωB97M-V": -2.6, "PBE0-D3(BJ)": -0.7, "r²SCAN-D4": -2.3, "LC-ωPBE-D3(BJ)": -3.0, "CCSD(T)": -1.6, "ωB97M-V in C-PCM": -1.0}, "energy_without_thermal_terms_by_ωB97M-V_kJ_per_mol": -65.7, "centre": "B2", "centre's_charge": 0.94, "centre's_neighbours": [{"atoms": "B2–N4", "group": "NH₂(Si), which leaves", "length_ang": 1.618, "bond_order": 0.61, "charge": -0.86, "hydrogen_bonds_accepted": 0}, {"atoms": "B2–O1", "group": "OH", "length_ang": 1.441, "bond_order": 0.83, "charge": -0.76, "hydrogen_bonds_accepted": 1, "angle_from_the_leaving_atom": 106}, {"atoms": "B2–O3", "group": "OH", "length_ang": 1.445, "bond_order": 0.83, "charge": -0.76, "hydrogen_bonds_accepted": 1, "angle_from_the_leaving_atom": 111}, {"atoms": "B2–F6", "group": "F", "length_ang": 1.433, "bond_order": 0.71, "charge": -0.52, "hydrogen_bonds_accepted": 0, "angle_from_the_leaving_atom": 105}]}, {"point": "saddle 3", "what": "Between the two ends of its descents, B2–N4 breaks.", "unstable_mode_per_cm": "132i", "that_mode_mostly_changes": ["B2–N4"], "free_energy_at_25_C_kJ_per_mol": {"ωB97M-V": 11.4, "PBE0-D3(BJ)": 16.8, "r²SCAN-D4": 11.1, "LC-ωPBE-D3(BJ)": 18.1, "CCSD(T)": 14.2, "ωB97M-V in C-PCM": 10.9}, "energy_without_thermal_terms_by_ωB97M-V_kJ_per_mol": -35.3, "centre": "B2", "centre's_charge": 0.99, "centre's_neighbours": [{"atoms": "B2–N4", "group": "NH₂(Si), which leaves", "length_ang": 2.314, "bond_order": 0.18, "charge": -0.97, "hydrogen_bonds_accepted": 0}, {"atoms": "B2–O1", "group": "OH", "length_ang": 1.378, "bond_order": 0.95, "charge": -0.76, "hydrogen_bonds_accepted": 1, "angle_from_the_leaving_atom": 99}, {"atoms": "B2–O3", "group": "OH", "length_ang": 1.364, "bond_order": 1.02, "charge": -0.78, "hydrogen_bonds_accepted": 0, "angle_from_the_leaving_atom": 100}, {"atoms": "B2–F6", "group": "F", "length_ang": 1.376, "bond_order": 0.79, "charge": -0.47, "hydrogen_bonds_accepted": 0, "angle_from_the_leaving_atom": 92}], "other_imaginary_modes_counted_as_real_per_cm": ["6i"]}, {"point": "the products' complex", "molecules": "BH₃O₃F⁻ + SiH₆N⁺ + 2 H₂O", "free_energy_at_25_C_kJ_per_mol": {"ωB97M-V": -3.6, "PBE0-D3(BJ)": -0.7, "r²SCAN-D4": -5.1, "LC-ωPBE-D3(BJ)": -4.3, "CCSD(T)": 0.8, "ωB97M-V in C-PCM": -0.5}, "energy_without_thermal_terms_by_ωB97M-V_kJ_per_mol": -61.3, "centre": "B2", "centre's_charge": 0.94, "centre's_neighbours": [{"atoms": "B2–N4", "group": "NH₃(Si), which leaves", "length_ang": 3.456, "bond_order": 0, "charge": -0.8, "hydrogen_bonds_accepted": 0}, {"atoms": "B2–O1", "group": "OH", "length_ang": 1.456, "bond_order": 0.79, "charge": -0.78, "hydrogen_bonds_accepted": 1}, {"atoms": "B2–O3", "group": "OH", "length_ang": 1.472, "bond_order": 0.76, "charge": -0.79, "hydrogen_bonds_accepted": 1}, {"atoms": "B2–F6", "group": "F", "length_ang": 1.471, "bond_order": 0.64, "charge": -0.55, "hydrogen_bonds_accepted": 0}, {"atoms": "B2–O8", "group": "OH", "length_ang": 1.453, "bond_order": 0.83, "charge": -0.83, "hydrogen_bonds_accepted": 0}], "imaginary_modes_counted_as_real_per_cm": ["28i"]}], "barrier": {"at_25_C_kJ_per_mol": {"ωB97M-V": 72.1, "PBE0-D3(BJ)": 73.7, "r²SCAN-D4": 66.4, "LC-ωPBE-D3(BJ)": 72.7, "CCSD(T)": 82.3, "ωB97M-V in C-PCM": 80.4}, "range_over_the_methods_kJ_per_mol": 15.9, "that_range_as_percent_of_ωB97M-V's_barrier": 22, "by_ωB97M-V_it_runs": "from the separate reactants to saddle 1", "its_parts_by_ωB97M-V_kJ_per_mol": {"energy_in_a_vacuum": 43.9, "the_continuum": -22.1, "zero_point_energy": 1.9, "thermal_enthalpy": 0.9, "minus_T_times_entropy": 47.5}, "the_same_rise_by_the_structures'_B3LYP-D4_kJ_per_mol": 74.0}, "rates": [{"celsius": 25, "barrier_by_ωB97M-V_kJ_per_mol": 72.1, "log10_of_the_rate_per_second_with_1_mol_per_L_of_etchant": {"ωB97M-V": 0.2, "PBE0-D3(BJ)": -0.1, "r²SCAN-D4": 1.2, "LC-ωPBE-D3(BJ)": 0.1, "CCSD(T)": -1.6, "ωB97M-V in C-PCM": -1.3}, "log10_of_the_dilute_rate_constant_from_the_separate_reactants_by_ωB97M-V_L_per_mol_s": 0.2}, {"celsius": 80, "barrier_by_ωB97M-V_kJ_per_mol": 81.4, "log10_of_the_rate_per_second_with_1_mol_per_L_of_etchant": {"ωB97M-V": 0.8, "PBE0-D3(BJ)": 0.6, "r²SCAN-D4": 1.7, "LC-ωPBE-D3(BJ)": 0.7, "CCSD(T)": -0.7, "ωB97M-V in C-PCM": -0.4}}], "another_path": {"mechanism": "associative: the centre takes a new group, and the bond breaks afterwards", "points": ["the reactants' complex", {"point": "saddle 4", "what": "Between the two ends of its descents, B2–F6 forms.", "unstable_mode_per_cm": "43i", "that_mode_mostly_changes": ["B2–F6"], "free_energy_at_25_C_kJ_per_mol": {"ωB97M-V": 75.9, "PBE0-D3(BJ)": 75.2, "r²SCAN-D4": 69.1, "LC-ωPBE-D3(BJ)": 75.2, "CCSD(T)": 83.7, "ωB97M-V in C-PCM": 84.7}, "energy_without_thermal_terms_by_ωB97M-V_kJ_per_mol": 15.3, "centre": "B2", "centre's_charge": 0.92, "centre's_neighbours": [{"atoms": "B2–N4", "group": "NH₂(Si), which leaves", "length_ang": 1.537, "bond_order": 0.73, "charge": -0.84, "hydrogen_bonds_accepted": 0}, {"atoms": "B2–O1", "group": "OH", "length_ang": 1.341, "bond_order": 1.12, "charge": -0.73, "hydrogen_bonds_accepted": 0, "angle_from_the_leaving_atom": 121}, {"atoms": "B2–O3", "group": "OH", "length_ang": 1.359, "bond_order": 1.05, "charge": -0.72, "hydrogen_bonds_accepted": 0, "angle_from_the_leaving_atom": 113}, {"atoms": "B2–F6", "group": "F", "length_ang": 2.564, "bond_order": 0.09, "charge": -0.71, "hydrogen_bonds_accepted": 2, "angle_from_the_leaving_atom": 86}]}, "intermediate 2", "saddle 3", "the products' complex"], "barrier_at_25_C_kJ_per_mol": {"ωB97M-V": 75.9, "PBE0-D3(BJ)": 75.2, "r²SCAN-D4": 69.1, "LC-ωPBE-D3(BJ)": 75.2, "CCSD(T)": 83.7, "ωB97M-V in C-PCM": 84.7}}, "other_minima": [{"point": "intermediate 3", "what": "an adduct", "molecules": "BSiH₉NO₃⁺ + F⁻ + 2 H₂O", "free_energy_at_25_C_kJ_per_mol": {"ωB97M-V": 28.6, "PBE0-D3(BJ)": 27.3, "r²SCAN-D4": 23.3, "LC-ωPBE-D3(BJ)": 23.6, "CCSD(T)": 34.2, "ωB97M-V in C-PCM": 36.7}, "energy_without_thermal_terms_by_ωB97M-V_kJ_per_mol": -32.8, "centre": "B2", "centre's_charge": 0.88, "centre's_neighbours": [{"atoms": "B2–N4", "group": "NH₂(Si), which leaves", "length_ang": 1.621, "bond_order": 0.62, "charge": -0.86, "hydrogen_bonds_accepted": 0}, {"atoms": "B2–O1", "group": "OH", "length_ang": 1.419, "bond_order": 0.89, "charge": -0.8, "hydrogen_bonds_accepted": 0, "angle_from_the_leaving_atom": 111}, {"atoms": "B2–O3", "group": "OH", "length_ang": 1.428, "bond_order": 0.89, "charge": -0.79, "hydrogen_bonds_accepted": 0, "angle_from_the_leaving_atom": 106}, {"atoms": "B2–O7", "group": "OH₂", "length_ang": 1.547, "bond_order": 0.63, "charge": -0.64, "hydrogen_bonds_accepted": 0, "angle_from_the_leaving_atom": 106}]}], "net_reaction": {"about": "That bond's reaction with the neutral reagent, between separate molecules in the continuum with no explicit water, each at 1 mol/L but for water, which is pure. Against eight measured equilibria, ωB97M-V's net reactions are 28 kJ/mol (109%) too favourable for the four in which HF replaces a borate's OH, and 6 (47%) off on average for the rest. Against the NBS tables (Wagman et al., J. Phys. Chem. Ref. Data 11, Suppl. 2, 1982), ωB97M-V in SMD hydrates a lone HF 14 kJ/mol (43%) too weakly, and a water 4 kJ/mol (16%) too strongly, which by itself makes the side with HF too high.", "smiles": "F + OB(O)N[SiH3] >> N[SiH3] + OB(O)F", "free_energy_at_25_C_kJ_per_mol": {"ωB97M-V": -40.6, "PBE0-D3(BJ)": -38.4, "r²SCAN-D4": -44.7, "LC-ωPBE-D3(BJ)": -37.2, "CCSD(T)": -38.1, "ωB97M-V in C-PCM": -41.1}, "energy_without_thermal_terms_by_ωB97M-V_kJ_per_mol": -33.0}, "other_saddles_or_held_points": {"about": "These are the structures' own B3LYP-D4 energies, with no thermal terms, above the reactants' complex. None is on the paths above.", "list": [{"between": ["intermediate 3", "a side reaction's product"], "is_a_saddle": true, "energy_kJ_per_mol": 21.3, "changing_bonds_ang": ["B–N 2.23", "F–H 1.02", "O–H 1.39"]}, {"between": ["intermediate 1", "an adduct"], "is_a_saddle": true, "energy_kJ_per_mol": 22.5, "changing_bonds_ang": ["O–H 1.25", "O–H 1.17"]}, {"between": ["the reactants' complex", "intermediate 3"], "is_a_saddle": true, "energy_kJ_per_mol": 28.3, "changing_bonds_ang": ["B–O 2.44"]}, {"between": ["the reactants' complex", "an adduct"], "is_a_saddle": true, "energy_kJ_per_mol": 49.6, "changing_bonds_ang": ["B–O 1.96", "F–H 1.08", "O–H 1.28"]}]}, "starts_in_the_search": 9380, "series": ["B(OH)₂ bound to a bridge, in which what changes is the group that leaves", "B(OH)₂–NHSiH₃ with each etchant"], "structures_ang": {"the separate cluster": ["O 1.033 0.781 1.234", "B 0.851 0.664 -0.129", "O 1.711 1.351 -0.960", "N -0.219 -0.163 -0.589", "Si -1.334 -1.045 0.408", "H 1.776 1.355 1.473", "H 1.533 1.232 -1.905", "H -0.339 -0.240 -1.598", "H -2.102 -0.143 1.303", "H -0.638 -2.041 1.262", "H -2.271 -1.749 -0.499"], "the reactants' complex": ["O 0.027 0.276 -0.514", "B 0.302 -0.877 -1.239", "O 1.474 -1.577 -1.129", "N -0.717 -1.328 -2.138", "Si -2.219 -0.538 -2.492", "F 1.753 1.479 1.317", "O 0.150 1.334 3.054", "O -1.794 0.277 1.608", "O 3.263 -0.717 0.736", "H 0.753 0.625 0.039", "H 2.121 -1.234 -0.464", "H 1.045 1.442 2.128", "H -2.917 -1.351 -3.517", "H -2.011 0.836 -3.018", "H -3.086 -0.425 -1.291", "H -0.514 -2.188 -2.643", "H -0.668 0.977 2.590", "H -0.087 2.212 3.395", "H -2.550 0.857 1.423", "H -1.279 0.251 0.770", "H 4.111 -0.449 0.349", "H 2.845 0.117 1.037"], "saddle 1": ["O -0.307 2.223 -0.509", "B 0.815 1.375 -0.274", "O 2.118 1.848 -0.543", "N 0.699 0.528 0.910", "Si 1.941 -0.441 1.597", "F 0.620 0.218 -1.710", "O -1.339 -1.094 -1.320", "O -2.662 0.880 -0.289", "O -0.866 -2.923 0.508", "H -0.211 2.763 -1.307", "H 2.166 2.375 -1.353", "H -0.252 0.326 1.211", "H 1.348 -1.220 2.714", "H 3.061 0.378 2.135", "H 2.547 -1.401 0.632", "H -0.429 -0.538 -1.510", "H -1.146 -1.783 -0.607", "H -1.967 -0.403 -0.916", "H -1.882 1.488 -0.371", "H -3.351 1.257 -0.857", "H 0.034 -3.280 0.447", "H -0.933 -2.575 1.412"], "intermediate 1": ["O -0.053 0.276 1.730", "B 0.440 1.190 0.690", "O -0.667 1.857 -0.069", "N 1.310 0.400 -0.278", "Si 2.304 -0.885 0.329", "F 1.169 2.263 1.340", "O -2.126 -1.291 1.071", "O -0.199 -0.831 -2.285", "O -2.213 0.179 -1.050", "H -0.317 0.765 2.522", "H 0.386 -0.392 -1.595", "H 1.811 1.024 -0.915", "H 1.482 -2.086 0.621", "H 3.289 -1.240 -0.727", "H 3.066 -0.552 1.565", "H -1.613 0.960 -0.630", "H -1.825 -2.198 0.906", "H -2.306 -0.475 -0.271", "H 0.044 -0.422 -3.130", "H -1.317 -0.790 1.374", "H -1.119 2.518 0.478", "H -1.544 -0.270 -1.677"], "saddle 2": ["O -0.031 0.179 1.645", "B 0.468 1.136 0.647", "O -0.603 1.855 -0.076", "N 1.332 0.356 -0.365", "Si 2.396 -0.879 0.270", "F 1.259 2.138 1.341", "O -2.076 -1.465 0.969", "O -0.205 -0.787 -2.137", "O -2.220 0.114 -1.171", "H -0.303 0.638 2.453", "H 0.459 -0.325 -1.435", "H 1.840 1.017 -0.961", "H 1.620 -2.107 0.563", "H 3.401 -1.194 -0.779", "H 3.120 -0.473 1.501", "H -1.026 2.508 0.500", "H -2.752 -1.400 1.660", "H -2.362 -0.514 -0.406", "H -0.009 -0.406 -3.009", "H -1.321 -0.896 1.281", "H -1.728 0.886 -0.739", "H -1.259 -0.381 -1.754"], "intermediate 2": ["O 1.116 0.897 0.983", "B 0.461 1.397 -0.198", "O -0.833 1.971 0.095", "N 0.314 0.128 -1.190", "Si 1.826 -0.777 -1.615", "F 1.269 2.343 -0.910", "O 0.537 -1.516 2.161", "O -2.868 0.400 1.039", "O -1.392 -1.787 0.166", "H 1.184 1.580 1.666", "H -1.170 2.504 -0.640", "H -0.147 0.462 -2.046", "H 2.236 -1.526 -0.414", "H 2.844 0.203 -2.035", "H 1.477 -1.694 -2.721", "H -0.364 -0.544 -0.761", "H 0.792 -0.647 1.764", "H 1.317 -2.079 2.050", "H -2.165 1.010 0.699", "H -3.663 0.623 0.532", "H -0.740 -1.843 0.901", "H -2.033 -1.105 0.475"], "saddle 3": ["O -1.248 -0.067 0.338", "B -0.672 0.917 1.112", "O -0.369 2.151 0.616", "N 1.448 0.011 1.306", "Si 2.026 -0.668 -0.195", "F -0.861 0.859 2.475", "O -1.440 -2.499 1.516", "O -1.245 -0.141 -2.400", "O -0.244 2.390 -2.098", "H -1.353 -0.936 0.802", "H -0.338 2.218 -0.371", "H 1.352 -0.660 2.071", "H 1.895 0.363 -1.249", "H 1.187 -1.846 -0.512", "H 3.448 -1.106 -0.149", "H 1.981 0.808 1.661", "H -0.549 -2.883 1.533", "H -1.702 -2.455 2.450", "H -0.581 -0.780 -2.701", "H -1.242 -0.210 -1.415", "H -0.891 3.031 -2.432", "H -0.601 1.505 -2.357"], "the products' complex": ["O 0.749 -1.216 -1.477", "B 0.274 0.040 -2.038", "O 0.837 1.104 -1.191", "N -0.704 1.133 1.092", "Si -2.343 0.363 0.907", "F -1.190 0.109 -1.912", "O 2.159 -1.705 0.758", "O 0.619 0.144 -3.446", "O 0.911 -0.398 2.780", "H 0.420 -1.980 -1.969", "H 0.778 1.964 -1.628", "H -0.138 1.160 0.193", "H -3.102 1.141 -0.084", "H -2.114 -1.041 0.532", "H -2.955 0.465 2.249", "H -0.115 0.599 1.786", "H 1.660 -1.508 -0.079", "H 3.058 -1.379 0.602", "H 0.154 0.877 -3.872", "H -0.762 2.100 1.435", "H 1.391 -0.912 2.078", "H 0.413 -1.059 3.284"], "saddle 4": ["O 0.808 -1.832 -0.492", "B 0.116 -1.231 0.486", "O -0.005 -1.714 1.750", "N -0.838 -0.063 0.190", "Si -2.622 -0.493 0.184", "F 1.882 0.555 1.003", "O 0.955 -0.423 -2.719", "O 1.871 1.659 -1.291", "O -0.013 1.816 2.082", "H 0.825 -1.356 -1.374", "H 0.549 -2.491 1.923", "H -0.159 1.501 2.987", "H -2.981 -0.732 1.592", "H -3.312 0.676 -0.391", "H -2.752 -1.700 -0.653", "H 1.924 1.237 -0.375", "H 0.095 -0.184 -3.099", "H 1.297 0.408 -2.287", "H 2.773 1.937 -1.505", "H -0.579 0.374 -0.706", "H 0.840 1.374 1.773", "H -0.673 0.681 0.925"], "intermediate 3": ["O -1.567 0.036 -0.955", "B -0.503 0.971 -0.866", "O -0.857 2.308 -1.222", "N 0.077 1.059 0.645", "Si -1.205 0.987 1.922", "F 1.589 -1.663 -1.397", "O 0.670 0.491 -1.753", "O -0.789 -2.627 -0.651", "O 1.853 -1.147 1.203", "H -1.312 -0.903 -0.809", "H -1.391 2.324 -2.029", "H 0.632 1.921 0.729", "H -0.574 1.444 3.179", "H -2.306 1.883 1.527", "H -1.628 -0.420 2.029", "H 2.752 -0.865 1.426", "H 1.385 1.144 -1.834", "H 1.114 -0.518 -1.595", "H -0.728 -2.876 0.284", "H 0.136 -2.407 -0.916", "H 1.895 -1.425 0.257", "H 0.756 0.284 0.824"]}, "run_times": ["search by a learned potential (OrbMol-v2) plus a model of solvation, 3 runs (11 to 22 atoms): 104 to 1,576 s each on 16 vCPUs (AMD EPYC).", "convergence of saddles, with the descents to their ends, by B3LYP-D4 in C-PCM water, in PySCF, 10 runs (22 atoms): 91 to 680 s each on 8 vCPUs (AMD EPYC, Intel Xeon).", "relaxation of the lowest candidates by B3LYP-D4 in C-PCM water, in PySCF, 6 runs (22 atoms): 226 to 309 s each on 8 vCPUs (AMD EPYC, Intel Xeon).", "vibrations by B3LYP-D4 in C-PCM water, in PySCF, 9 runs (22 atoms): 287 to 803 s each on 16 vCPUs (AMD EPYC, Intel Xeon).", "def2-TZVPD single points in PySCF, in four functionals in SMD water, and in ωB97M-V also in C-PCM and a vacuum, 16 runs (2 to 22 atoms): 11 to 763 s each on 4 vCPUs (AMD EPYC).", "relaxation of the lowest candidates by B3LYP-D4 in C-PCM water, in PySCF, 5 runs (2 to 11 atoms): 12 to 117 s each on 4 vCPUs (AMD EPYC).", "vibrations by B3LYP-D4 in C-PCM water, in PySCF, 5 runs (2 to 11 atoms): 7 to 175 s each on 4 vCPUs (AMD EPYC).", "search by a learned potential (OrbMol-v2) plus a model of solvation, 3 runs (2 to 7 atoms): 11 to 35 s each on 4 vCPUs (AMD EPYC)."]}